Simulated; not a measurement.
{"fragment": "CH", "formula": "CH", "face": "TiN(100)", "about": "Part of a network of reactions for the thermal atomic layer deposition of TiN on itself. The slab was cut from the crystal at rev-vdW-DF2's lattice (a = 4.230 Å), and is 6.4 Å thick, with its lowest 50% of atoms held and N and Ti outermost. In rev-vdW-DF2 it had the lowest surface energy of 6 endings with the film's own formula, of 6 low-index faces that aren't polar, each in its smallest cell. In rev-vdW-DF2's tests of this slab with Cl, CO and an adatom, a finer k-mesh than the energies' moved an energy of adsorption by up to 0.03 eV (1.4%), a wider cell (where the site was the same) by 0.010 eV (0.5%), and more held layers by 0.12 eV (6.2%), where the percentages are of those energies' mean size. Its low work function can bring the program's warning of density in the vacuum, but 7.5 Å more vacuum moved the energies of NH₃, NH₂ and Br by under 0.001 eV (0.1% of their binding). Vibrations are taken on a rigid slab, so by the reduced mass the stretch of a bond to one of its N, other than H's, can be a quarter or more too low.", "method": "Plane-wave PAW DFT. rev-vdW-DF2 made the structures and vibrations, from starts that learned potentials proposed, and r²SCAN+rVV10, optB88-vdW and RPBE are single points on those structures. optB88-vdW is close kin to rev-vdW-DF2, so their agreement shows little, and RPBE has no dispersion, so it binds large fragments too weakly. A star marks what is adsorbed. Each fragment is alone in its cell on a clean face, where a film that grows is crowded and rough. Energies are electronic, with no zero-point energy unless they say so. The slab is Ti48N48, with its lowest 48 atoms held, in a cell of 1.07 nm² by 22.5 Å, with a dipole correction. Its k-mesh is 2×2 shifted for structures and 3×3 for energies, which are extrapolated from a Gaussian smearing of 0.2 eV. Each energy had a search for lower electronic states. rev-vdW-DF2's also tested for a magnet, and the other methods have spin only where it found one. Free molecules and solids were relaxed in rev-vdW-DF2 too, in cells and meshes of their own, and each method has one cutoff for them and the slab. Atoms count as bonded within 1.22 times the sum of their covalent radii plus 0.1 Å, and hollows of different stacking aren't told apart. Wavenumbers are with the slab held still, so by the reduced mass the stretch of a bond to one of its atoms is too low, by up to about half where that atom is much the lighter.", "search": "The learned potential PET-MAD relaxed 32 starts, which were made by docking it at random sites. It then tried 16 changes to the lowest. Another learned potential relaxed 48 more starts. DFT relaxed 2 of the proposed structures.", "known_errors": ["Against 9 binding energies of H, O and small molecules on Ru, Rh and Ir, derived from measurements, the mean absolute error was 0.33 eV (29% of the mean size) in rev-vdW-DF2, 0.49 (43%) in r²SCAN+rVV10, 0.33 (29%) in optB88-vdW and 0.29 (25%) in RPBE. In rev-vdW-DF2, all of them were too strong. RPBE's error is mostly that of NH₃ and two alkanes, which it binds too weakly or not at all. In rev-vdW-DF2, 7 differences between them of over 0.2 eV (0.61 on average) were 25% off, and 100% had the right sign. So rev-vdW-DF2 missed our pass mark (0.2 eV and 25%, with differences under 50% off and 85% right in sign). Trends between faces are barely tested. No measured case had a halogen, a precursor or a large ligand, or was on Mo or a compound.", "A random 75 early fragments were searched again, about three times as hard and from another seed. In rev-vdW-DF2 that found a state over 0.1 eV lower (3% of a mean formation energy) in 6 of them, by at most 0.8 eV. The larger ones among them had had about 50 to 65 starts on PET-MAD, where later ones have 112."], "formation_energy_eV": {"reaction": "CH4(g) → CH* + 1.5 H2(g)", "rev-vdW-DF2": 2.41, "r²SCAN+rVV10": 2.51, "optB88-vdW": 2.41, "RPBE": 2.87, "range": "0.46 eV, 18% of their mean size (0.10 eV without RPBE)", "signs": "agree"}, "in_rev-vdW-DF2": {"bonded": "C to 1 N and 2 Ti", "bonds_to_the_slab_Å": {"C1–N(s)": [1.41], "C1–Ti(s)": [2.19, 2.19]}, "own_bonds_Å": {"C1–H2": 1.11}, "bader_charge_e": -0.28, "bader_charges_e": {"C1": -0.27, "H2": -0.01}, "work_function_eV": {"clean": 3.17, "with_it": 3.37}, "d_band_centre_of_the_bonded_atoms_when_clean_eV": 0.79, "largest_move_of_a_slab_atom_Å": 0.12, "wavenumbers_cm-1": "279 340 568 775 1025 2890", "structure_Å": "C1 0.00 0.00 1.19; H2 -0.35 -0.55 2.08; Ti(s) -0.71 1.66 -0.05; Ti(s) 1.81 -0.02 -0.05; N(s) -0.35 -0.52 -0.07"}, "run_times": ["a search for a fragment's poses with the learned potential PET-MAD (98 atoms): 129 s on 16 vCPUs (Intel Xeon).", "relaxations with a learned potential, and not DFT (98 atoms): 7 s on one shared H100.", "rev-vdW-DF2 relaxation of a slab, 3 runs (96 to 98 atoms): 46 to 72 s each on 16 vCPUs (AMD EPYC, Intel Xeon).", "rev-vdW-DF2 single point on a slab, with a search for lower electronic states, 3 runs (96 to 98 atoms): 50 to 957 s each on 16 vCPUs (AMD EPYC, Intel Xeon).", "r²SCAN+rVV10 single point on a slab, with a search for lower electronic states, 2 runs (96 to 98 atoms): 131 to 303 s each on 16 vCPUs (AMD EPYC, Intel Xeon).", "optB88-vdW single point on a slab, with a search for lower electronic states, 2 runs (96 to 98 atoms): 105 to 141 s each on 16 vCPUs (AMD EPYC, Intel Xeon).", "RPBE single point on a slab, with a search for lower electronic states, 2 runs (96 to 98 atoms): 35 to 47 s each on 16 vCPUs (AMD EPYC, Intel Xeon).", "rev-vdW-DF2 force constants of an adsorbate by finite differences in the DFT code (98 atoms): 242 s on 16 vCPUs (AMD EPYC)."]}